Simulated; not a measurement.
{"formula": "Sr3Ca5Mn5Ti3O24", "space_group": "P1", "property": "relaxed structure and formation energy", "method": {"name": "r²SCAN+U (U = 1.7 eV on Mn and 1.4 eV on Ti)", "program": "dft", "known_error": "On oxides and halides with a U in our tests, it missed measured formation enthalpies by 0.03 eV per atom and volumes by 1% on average. Its competing phases and elements may have used any of our builds. Put on one zero, their energies agreed within 0.13 meV per atom in nine of ten, but about one magnetic run in fifty ended in another state."}, "notes": ["A learned potential took the relaxation's first steps, and DFT finished it. No distortion of lower symmetry was looked for, except any that an order of spins or orbitals brings, so the crystal may be unstable against one.", "The hull is built from a list of measured and predicted phases of these elements, in the same method. Most of those were relaxed by a learned potential and then loosely by DFT, which in a few left the potential's cell as it was.", "The energies of the metals with a U, and of O₂, F₂ and Cl₂, each have a shift that is fitted to measured formation enthalpies.", "A label such as Sr1 counts that element's sites, in the structure's order.", "The formation energy is relative to fcc Sr (ferromagnetic in r²SCAN, unlike the real metal; the moments lower that metal by about 8 meV per Sr atom), fcc Ca, Mn's fitted energy, Ti's fitted energy and O₂'s fitted energy.", "Its gap is called direct or indirect in the zone of the magnetic cell, which is twice as large as the crystal's primitive cell and folds its bands.", "In our tests on oxides, the gap in r²SCAN with a U missed measured ones by 0.5 eV on average, and was about as often too wide as too narrow.", "r²SCAN+U can choose the wrong magnetic order, or give one to a crystal that really has none."], "caution": "Some of these results are doubtful; see the notes after them.", "structure": {"cell": {"a": 7.587, "b": 7.586, "c": 7.594, "alpha": 90, "beta": 89.92, "gamma": 89.9}, "sites": [["Sr", "1a", 0, 0, 0], ["Sr", "1a", 0.0009, 0.5061, 0.9962], ["Sr", "1a", 0.4907, 0.0143, 0.0174], ["Ca", "1a", 0.0008, 0.9984, 0.4987], ["Ca", "1a", 0.001, 0.4927, 0.4996], ["Ca", "1a", 0.4908, 0.5228, 0.0246], ["Ca", "1a", 0.491, 0.02, 0.5241], ["Ca", "1a", 0.4928, 0.53, 0.5206], ["Mn", "1a", 0.2466, 0.2598, 0.2628], ["Mn", "1a", 0.2469, 0.2625, 0.7546], ["Mn", "1a", 0.2472, 0.7586, 0.2635], ["Mn", "1a", 0.247, 0.7604, 0.755], ["Mn", "1a", 0.7443, 0.7607, 0.7561], ["Ti", "1a", 0.7444, 0.2599, 0.2625], ["Ti", "1a", 0.7448, 0.2624, 0.7556], ["Ti", "1a", 0.745, 0.7594, 0.2635], ["O", "1a", -0.0023, 0.7891, 0.7315], ["O", "1a", 0.0012, 0.7344, 0.2921], ["O", "1a", 0.0012, 0.243, 0.7857], ["O", "1a", 0.0012, 0.2865, 0.2357], ["O", "1a", 0.2054, 0.2342, 0.5083], ["O", "1a", 0.2181, 0.0085, 0.2434], ["O", "1a", 0.2184, 0.5116, 0.7244], ["O", "1a", 0.2292, 0.7387, 0.0095], ["O", "1a", 0.2773, 0.5087, 0.2887], ["O", "1a", 0.275, 0.0101, 0.7735], ["O", "1a", 0.2819, 0.2875, 0.0072], ["O", "1a", 0.2799, 0.7876, 0.5103], ["O", "1a", 0.4906, 0.2301, 0.2934], ["O", "1a", 0.4909, 0.2828, 0.7159], ["O", "1a", 0.4913, 0.7745, 0.2397], ["O", "1a", 0.4952, 0.7208, 0.7822], ["O", "1a", 0.7158, 0.798, 0.5144], ["O", "1a", 0.7132, 0.2945, 0.008], ["O", "1a", 0.7201, 0.0067, 0.7857], ["O", "1a", 0.7213, 0.5093, 0.2985], ["O", "1a", 0.7619, 0.73, 0.0058], ["O", "1a", 0.7693, 0.0084, 0.2323], ["O", "1a", 0.7715, 0.5151, 0.7172], ["O", "1a", 0.7804, 0.224, 0.5091]], "relaxed_in": "r²SCAN+U (U = 1.7 eV on Mn and 1.4 eV on Ti)", "before_relaxation": {"source": "a calculated one from the Alexandria database", "space_group": "P1", "cell": {"a": 7.68, "b": 7.705, "c": 7.716, "alpha": 89.78, "beta": 89.75, "gamma": 89.77}, "sites": [["Sr", "1a", 0, 0, 0], ["Sr", "1a", 0.0013, 0.5051, 0.9975], ["Sr", "1a", 0.4964, 0.0202, 0.0235], ["Ca", "1a", 0.0008, 0.9998, 0.4947], ["Ca", "1a", 0.0021, 0.4894, 0.4994], ["Ca", "1a", 0.4963, 0.5263, 0.0333], ["Ca", "1a", 0.4969, 0.0273, 0.5328], ["Ca", "1a", 0.4979, 0.5364, 0.5263], ["Mn", "1a", 0.25, 0.2614, 0.2657], ["Mn", "1a", 0.2502, 0.2654, 0.7581], ["Mn", "1a", 0.2497, 0.7605, 0.267], ["Mn", "1a", 0.2499, 0.7628, 0.7583], ["Mn", "1a", 0.7474, 0.7625, 0.7593], ["Ti", "1a", 0.7473, 0.2622, 0.2667], ["Ti", "1a", 0.7477, 0.2652, 0.7599], ["Ti", "1a", 0.7475, 0.762, 0.2673], ["O", "1a", 0.0002, 0.8022, 0.7299], ["O", "1a", 0.0025, 0.7343, 0.3005], ["O", "1a", 0.0027, 0.2439, 0.791], ["O", "1a", 0.0028, 0.291, 0.2385], ["O", "1a", 0.2057, 0.2269, 0.5115], ["O", "1a", 0.216, 0.0106, 0.2362], ["O", "1a", 0.2158, 0.5152, 0.7173], ["O", "1a", 0.2262, 0.7319, 0.0124], ["O", "1a", 0.2843, 0.5101, 0.3018], ["O", "1a", 0.2858, 0.0135, 0.7854], ["O", "1a", 0.2886, 0.2989, 0.0101], ["O", "1a", 0.2899, 0.7999, 0.5123], ["O", "1a", 0.4955, 0.2275, 0.2959], ["O", "1a", 0.496, 0.2894, 0.7159], ["O", "1a", 0.4959, 0.776, 0.236], ["O", "1a", 0.4988, 0.716, 0.789], ["O", "1a", 0.7132, 0.7967, 0.5154], ["O", "1a", 0.7164, 0.2934, 0.0102], ["O", "1a", 0.7184, 0.011, 0.7848], ["O", "1a", 0.7223, 0.5106, 0.296], ["O", "1a", 0.7697, 0.7357, 0.0091], ["O", "1a", 0.7746, 0.0101, 0.2387], ["O", "1a", 0.7796, 0.517, 0.7218], ["O", "1a", 0.7837, 0.2302, 0.5113]]}}, "values": {"formation_energy_eV_per_atom": -2.869, "energy_above_hull_meV_per_atom": 26, "band_gap_eV": 1.27, "gap_is_direct": true, "least_direct_gap_eV": 1.27, "density_g_per_cm3": 4.81, "volume_Å3_per_atom": 10.93, "magnetic_order": "antiferromagnetic", "kind_of_order_is_decided_in_this_method": true, "net_moment_μB_per_formula_unit": 0.0, "dimensions_of_bonding": 3, "is_polar": true, "nearest_neighbours_Å": {"Mn–O": 1.86, "Ti–O": 1.91, "Ca–O": 2.37, "Sr–O": 2.46}, "neighbours": {"Sr1, Sr2 and Sr3": "12 O at 2.46 to 3.12 Å [distorted SrO₁₂ cuboctahedron]", "Ca1 and Ca4": "12 O at 2.37 to 3.06 Å [distorted CaO₁₂ cuboctahedron]", "Ca2 and Ca5": "10 O at 2.38 to 2.88 Å [more O from 3.08 Å]", "Ca3": "12 O at 2.38 to 3.16 Å [distorted CaO₁₂ cuboctahedron]", "Mn1, Mn2, Mn3, Mn4 and Mn5": "6 O at 1.86 to 1.97 Å [MnO₆ octahedron]", "Ti1, Ti2 and Ti3": "6 O at 1.91 to 1.97 Å [TiO₆ octahedron]", "O1": "2 Mn at 1.91 and 1.94 Å (163° apart), 2 Ca at 2.38 and 2.86 Å and 2 Sr at 2.59 and 2.94 Å", "O2": "1 Mn at 1.89 Å, 1 Ti at 1.97 Å (Mn–O–Ti 163°), 2 Ca at 2.42 and 2.54 Å and 2 Sr at 2.84 and 3.00 Å", "O3": "1 Mn at 1.89 Å, 1 Ti at 1.96 Å (Mn–O–Ti 164°), 2 Sr at 2.46 and 2.56 Å and 2 Ca at 2.86 and 2.88 Å", "O4": "1 Mn at 1.88 Å, 1 Ti at 1.97 Å (Mn–O–Ti 163°), 2 Sr at 2.47 and 2.82 Å and 2 Ca at 2.54 and 2.96 Å", "O5 and O12": "2 Mn at 1.89 to 1.91 Å (157 to 160° apart) and 3 Ca at 2.37 to 2.71 Å", "O6 and O10": "2 Mn at 1.91 to 1.93 Å (164 to 165° apart), 2 Sr at 2.47 to 2.70 Å and 2 Ca (1 at 2.50 to 2.55 and 1 at 2.95 to 2.97 Å)", "O7 and O16": "2 Mn at 1.91 to 1.92 Å (158 to 161° apart), 2 Ca at 2.38 to 2.60 Å and 1 Sr at 2.64 to 2.85 Å", "O8": "2 Mn at 1.94 Å (168° apart), 3 Sr (1 at 2.48, 1 at 2.64 and 1 at 2.89 Å) and 1 Ca at 2.57 Å", "O9": "2 Mn at 1.91 and 1.92 Å (162° apart), 3 Ca (1 at 2.41, 1 at 2.58 and 1 at 2.64 Å) and 1 Sr at 3.06 Å", "O11": "2 Mn at 1.95 and 1.97 Å (160° apart), 1 Ca at 2.39 Å and 3 Sr (1 at 2.61, 1 at 2.70 and 1 at 3.06 Å)", "O13": "1 Mn at 1.88 Å, 1 Ti at 1.95 Å (Mn–O–Ti 161°), 2 Ca at 2.37 and 2.86 Å and 1 Sr at 2.66 Å", "O14": "1 Mn at 1.88 Å, 1 Ti at 1.96 Å (Mn–O–Ti 160°) and 3 Ca (1 at 2.39, 1 at 2.47 and 1 at 2.97 Å)", "O15": "1 Mn at 1.86 Å, 1 Ti at 1.94 Å (Mn–O–Ti 167°), 1 Sr at 2.48 Å and 3 Ca (1 at 2.51, 1 at 2.83 and 1 at 2.85 Å)", "O17": "1 Mn at 1.87 Å, 1 Ti at 1.94 Å (Mn–O–Ti 158°) and 3 Ca (1 at 2.40 and 2 at 2.65 Å)", "O18 and O22": "2 Ti at 1.91 to 1.96 Å (160 to 162° apart), 1 Ca at 2.42 to 2.68 Å and 2 Sr at 2.48 to 2.72 Å", "O19": "1 Mn at 1.89 Å, 1 Ti at 1.96 Å (Mn–O–Ti 163°), 2 Sr at 2.47 and 2.68 Å and 1 Ca at 2.64 Å", "O20 and O24": "2 Ti at 1.91 to 1.92 Å (156 to 161° apart) and 3 Ca at 2.39 to 2.72 Å", "O21": "1 Mn at 1.92 Å, 1 Ti at 1.97 Å (Mn–O–Ti 164°), 3 Sr (1 at 2.48, 1 at 2.73 and 1 at 2.98 Å) and 1 Ca at 2.59 Å", "O23": "1 Mn at 1.90 Å, 1 Ti at 1.95 Å (Mn–O–Ti 159°), 2 Ca at 2.40 and 2.59 Å and 1 Sr at 2.74 Å"}, "shortest_distances_of_other_pairs_Å": {"Ca–Mn": 3.11, "Ca–Ti": 3.19, "Sr–Mn": 3.2, "Sr–Ti": 3.25, "Ca–Ca": 3.72, "Sr–Ca": 3.73, "Sr–Sr": 3.73, "Mn–Mn": 3.73, "Mn–Ti": 3.74, "Ti–Ti": 3.74}, "lowest_mixture_of_other_formulas": [{"formula": "Sr3MnTi2O9", "space_group": "P-3m1", "share_of_atoms": 0.375, "formation_energy_eV_per_atom": -3.16, "structure_is_from": "Alexandria"}, {"formula": "Ca2Mn3O8", "space_group": "C2/m", "share_of_atoms": 0.325, "formation_energy_eV_per_atom": -2.432, "structure_is_from": "the Materials Project"}, {"formula": "Ca2MnO4", "space_group": "I4_1/acd", "share_of_atoms": 0.175, "formation_energy_eV_per_atom": -2.784, "structure_is_from": "the Materials Project"}, {"formula": "CaTiO3", "space_group": "Pnma", "share_of_atoms": 0.125, "formation_energy_eV_per_atom": -3.455, "structure_is_from": "the Materials Project"}], "energy_above_that_mixture_meV_per_atom": 26}, "notes_on_the_results": {"notes": ["Through its 12 O, Sr1 shares faces with 4 Sr, 2 Ca, 5 Mn and 3 Ti, and corners with 12 Ca. Through their 12 O, Sr2 and Sr3 each share faces with 2 Sr, 4 Ca, 5 Mn and 3 Ti, and corners with 4 Sr and 8 Ca. Through its 10 to 12 O, each Ca shares faces with 0 to 4 Sr, 1 to 3 Ca, 2 to 5 Mn and 1 to 3 Ti, edges with 0 to 3 Ca, 0 to 3 Mn and 0 to 2 Ti, and corners with 4 to 8 Sr and 2 to 8 Ca. Through their 6 O, Mn1 to Mn3 each share faces with 3 Sr and 4 Ca, an edge with 1 Ca, and corners with 4 Mn (Mn–O–Mn 157 to 168°) and 2 Ti. Through its 6 O, Mn4 shares faces with 3 Sr and 4 Ca, an edge with 1 Ca, and corners with 6 Mn (Mn–O–Mn 158 to 168°). Through its 6 O, Mn5 shares faces with 3 Sr and 4 Ca, an edge with 1 Ca, and corners with 2 Mn (Mn–O–Mn 158 to 163°) and 4 Ti. Through its 6 O, Ti1 shares faces with 3 Sr and 4 Ca, an edge with 1 Ca, and corners with 2 Mn and 4 Ti (Ti–O–Ti 156 to 162°). Through their 6 O, Ti2 and Ti3 each share faces with 3 Sr and 4 Ca, an edge with 1 Ca, and corners with 4 Mn and 2 Ti (Ti–O–Ti 156 to 162°).", "No other structure of this formula was found to lie lower.", "In rougher runs, whose k-points may differ, another magnetic order lies only 1.8 meV per Mn above the one that is given, and has a gap in r²SCAN+U that is about 0.5 eV narrower.", "Occupations of the d shells' natural orbitals, out of 1 for each spin, with U = 1.7 eV on Mn and 1.4 eV on Ti: Mn1, majority 0.99 × 3, 0.47, 0.46 and minority 0.32, 0.30, 0.16, 0.15, 0.14; Mn2, majority 0.99 × 3, 0.47, 0.46 and minority 0.32, 0.31, 0.16, 0.15, 0.14; Mn3, majority 0.99 × 3, 0.47, 0.46 and minority 0.32, 0.31, 0.16, 0.15 × 2; Mn4, majority 0.99 × 3, 0.48, 0.46 and minority 0.31 × 2, 0.16, 0.15 × 2. Other sites are left out."]}, "run_times": {"relaxation_and_ground_state": ["The learned potential PET-OMat, first guess at the structure, which DFT may not use (40 atoms): 14 s on 4 vCPUs (AMD EPYC).", "r²SCAN+U single point, 54 runs: from 40 s (40 atoms, 48 k-points, spin-polarised, light settings) to 3.7 min (80 atoms, 48 k-points, spin-polarised) on 16 vCPUs (AMD EPYC), summing to 72 min.", "r²SCAN+U relaxation, 4 runs (spin-polarised): from 66 s (40 atoms, 3×3×3 k-mesh, 6 steps) to 2.0 min (80 atoms, 12 k-points, 7 steps) on 16 vCPUs (AMD EPYC), summing to 6.1 min.", "r²SCAN+U single point with band energies, 2 runs (80 atoms, 48 k-points, spin-polarised): 2.8 min (bands at 7 k-points) and 3.6 min (bands at 36 k-points) on 16 vCPUs (AMD EPYC).", "Together these used 22 vCPU-hours."]}}